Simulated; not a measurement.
{"material": "amorphous Si₇₃Al₂₇ oxide", "nominal_atomic_percent": {"Al": 9.42, "O": 65.1, "Si": 25.48}, "how_its_cells_were_made": "The learned potential PET-MAD-S 1.6 cooled 6 melts of about 102 atoms (starting temperature 4300 to 4500 K) at 94 to 99 K/ps, with its pressure corrected to DFT's, to 45% of their starting temperature, and then to 300 K in a few ps. VASP, in r²SCAN+rVV10 without spin, then relaxed each glass's atoms and volume at 0 K. Springs kept the hot anions from pairing. So fast a quench leaves more disorder than a real glass has, and the composition may really crystallise or unmix.", "cell": "Number 6 of 6. One cell's values scatter about the glass's.", "atoms_in_the_cell": {"Al": 10, "O": 67, "Si": 26}, "structure": {"method": "A learned potential's quench, last relaxed in r²SCAN+rVV10 by our DFT code.", "cubic_cell_side_angstrom": 11.173, "positions_angstrom": {"Al": [[8.81, 1.26, 6.17], [6.31, 8.66, 9.4], [8.45, 9.38, 6.81], [8.04, 0.09, 10.85], [8.73, 7.56, 4.85], [7.86, 3.24, 4.12], [10.97, 8.71, 1.73], [4.56, 10.15, 4.58], [5.86, 1.88, 5.08], [10.98, 1.86, 10.52]], "O": [[7.21, 5.04, 10.54], [4.43, 5.55, 4.47], [6.66, 1.99, 3.4], [9.7, 0.55, 10.11], [0.32, 4.19, 2.57], [2.21, 8.69, 7.8], [5.66, 3.05, 9.75], [5.82, 9.1, 4.07], [9.88, 6.34, 5.11], [0.98, 5.67, 9.52], [5.07, 8.19, 10.51], [2.4, 9.94, 10.07], [7.53, 2.32, 5.67], [7.7, 7.31, 3.56], [11.13, 3.27, 9.55], [6.93, 3.13, 1.0], [5.66, 1.25, 7.82], [0.63, 7.29, 1.49], [2.33, 6.62, 3.41], [7.74, 7.81, 6.35], [2.42, 5.5, 1.0], [10.89, 2.49, 1.07], [7.5, 9.25, 1.99], [8.16, 7.11, 0.62], [0.39, 8.18, 9.64], [3.1, 7.99, 1.22], [9.77, 9.26, 0.67], [0.42, 10.54, 8.48], [5.01, 3.29, 5.55], [2.84, 0.24, 1.02], [1.98, 4.62, 5.14], [7.59, 9.47, 10.56], [4.01, 0.09, 3.39], [1.85, 3.89, 7.73], [9.86, 1.56, 4.81], [10.79, 4.3, 6.44], [9.78, 1.06, 7.57], [3.99, 0.91, 9.86], [7.7, 10.97, 6.48], [9.5, 4.82, 0.72], [8.5, 5.48, 7.22], [6.7, 0.69, 10.01], [10.99, 9.39, 3.24], [0.49, 10.98, 5.2], [0.88, 8.47, 5.53], [9.54, 9.19, 5.36], [7.93, 0.75, 1.28], [6.93, 7.21, 8.68], [9.58, 6.33, 9.82], [4.9, 9.89, 1.28], [5.96, 5.71, 6.62], [6.97, 4.67, 4.42], [2.57, 3.75, 10.21], [10.77, 6.74, 7.56], [3.36, 9.45, 5.57], [1.09, 2.26, 5.8], [2.52, 2.99, 1.54], [0.93, 1.63, 3.28], [5.39, 0.21, 5.64], [5.23, 1.26, 1.37], [1.32, 1.12, 10.39], [9.16, 9.72, 8.33], [4.7, 4.39, 0.53], [9.01, 3.39, 2.9], [5.56, 7.49, 1.92], [2.84, 6.89, 6.02], [6.04, 9.73, 7.97]], "Si": [[10.06, 3.85, 1.84], [11.1, 9.53, 4.82], [2.14, 6.84, 1.82], [1.16, 3.8, 6.28], [0.28, 1.35, 4.76], [6.73, 1.71, 1.76], [4.23, 0.07, 1.82], [7.21, 6.48, 7.29], [5.61, 4.78, 5.28], [8.59, 5.79, 10.97], [6.14, 11.06, 7.1], [2.65, 0.3, 10.58], [8.26, 8.71, 0.68], [10.07, 11.03, 8.58], [3.1, 4.16, 0.5], [1.36, 9.32, 9.0], [6.58, 8.27, 2.93], [11.01, 6.73, 9.17], [2.36, 8.41, 6.22], [4.64, 8.34, 0.87], [6.12, 3.93, 11.03], [10.0, 5.7, 6.57], [5.46, 1.48, 9.43], [1.06, 2.78, 2.17], [2.89, 5.9, 4.75], [1.31, 4.1, 9.25]]}}, "density": {"method": "The volume that VASP's r²SCAN+rVV10 gave after the learned potential's quench.", "known_error": "It was 4% from the measured density (root mean square) in 45 oxide glasses and dense films.", "g_per_cm3": 2.47}, "thermal_conductivity": {"method": "Calculated by the harmonic theory of Allen and Feldman, in r²SCAN+rVV10 without spin, by our plane-wave PAW DFT code. That relaxed the cell's atoms again at its volume, to 0.003 eV/Å, and found its force constants by perturbation theory, at 500 eV and Γ. They were interpolated to 4×4×4 wavevectors, with the long-ranged forces of the Born charges. A mode's diffusivity sums its couplings to the others by the heat flux, and we gave that sum's delta function a Gaussian's standard deviation of 1.5 meV, which is four spacings of the lower half of the modes. The modes have Bose–Einstein statistics, and the structure is frozen at every temperature. Anharmonicity, the long free paths of sound waves, any electrons' heat and a film's interfaces are left out.", "known_error": "It usually reads low, and it failed its check on films. For about 55 bulk oxide glasses at room temperature, it gave a median 0.8 of the measured value, and 0.65 to 1.1 for eight in ten. About a quarter of those were measured as diffusivities, which we multiplied by our own heat capacities. For 19 oxide and nitride films the median was 0.8 too, but that range was 0.5 to 1.6, and it predicted the changes between one laboratory's films no better than assuming none. In–Zn and In–Ga–Zn oxides read 0.45 to 0.75, and no oxide of Hf or Zr could be checked. Other temperatures are nearly unchecked, and the cold values can be much lower still, as Si₃N₄'s was at 100 K.", "at_300_k_w_per_m_k": 1.03, "along_x_y_and_z_at_300_k_w_per_m_k": [1.05, 0.994, 1.05], "by_temperature_w_per_m_k": {"100 K": 0.504, "150 K": 0.708, "200 K": 0.851, "250 K": 0.953, "300 K": 1.03, "400 K": 1.13, "500 K": 1.2, "600 K": 1.24}}, "dielectric_response": {"method": "Perturbation theory in r²SCAN+rVV10 by our DFT code, on a shifted 2×2×2 mesh, with the ions' part from the harmonic modes at Γ. One soft mode can dominate that part in a cell.", "known_error": "These weren't themselves checked against measurements. In 356 oxide cells both constants were a median 2% above those of a method in VASP, whose static constant erred by about 25% against measured oxides. That one was 1.6 to 1.8 times too high for five of nine films with much La or Zr, and only 0.4 to 0.6 of the four highest measured constants, those of Nb₂O₅, SrTa₂O₆, LaLuO₃ and a bismuth borate.", "electronic_dielectric_constant": 2.33, "static_dielectric_constant": 4.82, "mean_born_charges_e": {"Al": 2.66, "O": -1.64, "Si": 3.21}}, "run_times": ["r²SCAN+rVV10 relaxation, perturbation theory with a field and Allen–Feldman sums in our DFT code (103 atoms): 463 s on 16 vCPUs (AMD EPYC)."]}